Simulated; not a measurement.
{"formula": "KNdPdO3", "space_group": "C2/m", "property": "band gap under pressure", "method": {"name": "r²SCAN, from cells of slightly less and more volume with the shape and atoms relaxed, at 0 K", "program": "our DFT code", "known_error": "In our tests of r²SCAN on nine mostly stiff crystals without moments, the gap's dE/d ln V was on average 1.0 eV from the measured one and its dE/dP 7 meV per GPa, though a soft crystal's error per GPa can be many times that; none of those tests used our PAW files with 4f in the core."}, "notes": ["With 4f held in the core, the band edges are those of the other electrons, and the real crystal may have a 4f level between them.", "The remaining notes are on the crystal's structure and ground state.", "Nd is calculated as trivalent, with its 4f electrons held in the core, so their moment and levels are left out. Its PAW file is pslibrary's, regenerated with an added f projector that was set by agreement with VASP."], "caution": "Some of these results are doubtful; see the notes after them.", "values": {"gap_slope_with_pressure_meV_per_GPa": 5.4, "gap_slope_with_log_volume_eV": -0.38, "least_direct_gap_slope_with_log_volume_eV": -0.81, "hydrostatic_bulk_modulus_GPa": 70.6}, "structure": {"cell": {"a": 13.262, "b": 3.95, "c": 7.407, "beta": 105.07}, "sites": [["K", "4i", 0.1428, 0, 0.0648], ["Nd", "4i", 0.1495, 0, 0.5794], ["Pd", "4i", 0.4937, 0, 0.7268], ["O", "4i", 0.0063, 0, 0.3051], ["O", "4i", 0.3322, 0, 0.6346], ["O", "4i", 0.348, 0, 0.2188]], "relaxed_in": "r²SCAN", "starting_structure": "a measured one from the Crystallography Open Database"}, "ground_state": {"method": "r²SCAN", "program": "our DFT code", "energy_above_hull_meV_per_atom": 0, "band_gap_eV": 0.88, "magnetic_order_without_4f_moments": "none"}, "notes_on_the_results": {"notes": ["With 2% less and more volume (steps of 0.02 in ln V), and the shape and atoms relaxed, the pressure changes by +1.48 and −1.34 GPa, which is a bulk modulus of 70.6 GPa. Each 1% of volume changes a by 0.17%, b by 0.13% and c by 0.70%, and the angles too.", "The r²SCAN gap changes by +8 meV when squeezed and by −8 meV when stretched, so dE/d ln V is −0.38 eV and dE/dP is 5.4 meV per GPa.", "The least direct gap changes by +16 meV when squeezed and by −17 meV when stretched, so its dE/d ln V is −0.81 eV and its dE/dP is 11.5 meV per GPa.", "A slope of under 1 eV in the volume is within the method's error, so even its sign is unsure.", "The remaining notes are on the crystal's structure and ground state.", "In our tests on compounds of Rh, Ir, Pd, Pt or Au with oxygen or a halogen, so narrow a gap in r²SCAN was typically 45 to 65% narrower than HSE06's, which may itself be too wide."]}, "run_times": {"this_property": ["Our DFT code, r²SCAN relaxation in a fixed cell, 7 runs (12 atoms, 225 k-points): from 14 s (2 steps) to 23 s (5 steps) on 16 vCPUs (AMD EPYC), summing to 2.2 min.", "Our DFT code, r²SCAN single point with band energies, 3 runs (12 atoms, 128 k-points): from 9 s (bands at 58 k-points) to 11 s (bands at 65 k-points) on 16 vCPUs (AMD EPYC), summing to 30 s.", "Together these used 43 vCPU-minutes."]}}